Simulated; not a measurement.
{"formula": "AlN", "crystal": "AlN", "space_group": "P6_3mc", "property": "how much a point defect lowers the lattice thermal conductivity", "of": {"defect": "Cr on Al's site", "site": "2b (0.3333, 0.6667, 0.0017)", "charge": 0, "unpaired_electrons": 3, "guest's_distance_from_that_site_in_r²SCAN_Å": 0.08, "masses_amu": {"Cr": 52.0, "Al": 27.0}, "1e20_per_cm3_as_percent_of_the_atoms": 0.1}, "series": ["Defects on Al's site in AlN, at a charge of 0, as scatterers of heat", "Cr on Al's site in AlN, at each charge, as a scatterer of heat", "Cr on Al's site in different crystals, at a charge of 0, as a scatterer of heat"], "method": {"programs": "VASP 6.6.1 for the forces, phono3py 4.13 for three-phonon scattering and the Boltzmann equation, FourPhonon 1.3 for four-phonon scattering, and our own scripts for the sum over the three lowest branches, isotope scattering (by Tamura's formula), relaxations, force constants and T-matrix", "steps": ["The defect's spin and starting structure were taken from a separate search of ours in VASP, among several structures. By that search's energies in r²SCAN, set against HSE06's band edges, this is its stable charge for Fermi levels from 2.87 to 3.91 eV above the valence-band top, in a gap of 5.6 eV.", "It was relaxed in r²SCAN in supercells of 72 and 192 sites, and from r²SCAN's structure in HSE06 and in PBEsol in 72, each at that method's own lattice constants, with its spin held. Since one k-point can distort a defect in the small supercell, r²SCAN relaxed it there with 3 symmetric ones, and the force that one alone then leaves was taken out of the other two methods' relaxations. Its distances and stretching constants are given for the large supercell in r²SCAN, and for the small one in the other two. ", "In each of those, force constants were calculated for the guest and its first neighbours, and for any far-moved or spin-bearing atoms and their neighbours, by moves of ±0.02 Å, with symmetry used for equivalent atoms. In r²SCAN's small supercell that was done for the nearest 18 atoms, out to about the second neighbours, and every method takes the outer ones' part from there. HSE06 and PBEsol take the change from the small supercell to the large one from r²SCAN. Further out, to about 9 Å, the change in the force constants comes from the defect's strain and the pure crystal's third-order constants.", "Each phonon's rate of scattering is the T-matrix's, which holds to all orders for one defect in an endless crystal (after Mingo and others, 2010). It's averaged over the defect's orientations, multiplied by the concentration, and added to the phonon's other rates. A rate that is given for a frequency is a weighted mean over the phonons within about 12% of it, each scaled to it as the fourth power (or within about 20% and as the square, for the pure crystal's). So near a sharp resonance it can be far from the rate at that very frequency. Mass and bonds interfere, so their separate parts don't add up to the whole. A resonance here is a frequency at which one scattering channel's phase shift rises through an odd multiple of π/2, where that channel scatters as strongly as it can. It may be sharp or very broad, and is counted only if the shift goes on by at least 0.1π before it falls back. The shifts are found with the crystal's spectrum smoothed over about 0.2% of its highest frequency, so a resonance that needs a sharper feature of that spectrum, such as a flat band's edge, isn't counted. In 200 tests on coarser grids of frequencies and wavevectors, 96% gave the same result within 3%. In the others the lowest resonance moved by up to 60%, or was found on only one grid.", "The pure crystal was relaxed in each method, at 0 K and with no thermal expansion. HSE06's was relaxed in r²SCAN with the hybrid's change in the forces and stress added, as found in a supercell of 72 atoms.", "Its harmonic force constants come from moving each atom by ±0.02 Å, in r²SCAN in a supercell of 192 atoms. HSE06's and PBEsol's are those, plus the method's own difference from r²SCAN in 72 atoms. Each supercell has one k-point, away from Γ, and a cutoff of 420 eV. The dipoles' long-range part has VASP's Born charges in PBEsol, and the electronic permittivity in r²SCAN from our DFT code. It's multiplied by 1.01 in HSE06 and 0.92 in PBEsol, as fitted to their distant force constants.", "Its third- and fourth-order constants were fitted to the forces in small, randomly shaken supercells, in r²SCAN and in PBEsol. HSE06 has no fit of its own. It takes r²SCAN's, with the third order multiplied by 0.99, the ratio of the two methods' cubic forces in one shaken supercell.", "The conductivity is the lattice's alone, with three-phonon, four-phonon and natural isotope scattering, and is a mean over directions unless one is named. Relaxation times were summed over a mesh of 10,625 wavevectors, except in the three lowest branches, which our own script summed over 6,000 distinct ones that crowd towards Γ. There the three- and four-phonon rates are interpolated, with the three-phonon ones near Γ calculated on meshes two and four times as fine. For longer waves than were calculated, both are taken to fall as the square of the frequency. What the full solution of the Boltzmann equation adds to the relaxation times' result was taken from a mesh of 2,025 wavevectors, and the tunnelling between branches was added."], "known_error": "This method missed our pass mark against measurements at 300 K. For 11 impurities that give few free carriers, r²SCAN's added thermal resistivity is typically off by a factor of 1.6, either way, where the mark was 1.5. The worst three are off by 2.5 to 3, and the conductivity itself typically by 22%. Of 21 pairs of their samples that differ clearly, 15 are in the right order. A twelfth impurity gave no result. The change in the force constants is cut off beyond the nearest atoms, in every method alike. Against r²SCAN's own forces for a frozen sound wave, on ten dopants, that put the bonds' part of the scattering off by about 10% in the middle of the acoustic band, and by a typical factor of 1.5 (2.7 at worst) at the lowest frequencies tested, either way. Against published calculations of 12 defects, r²SCAN's added resistivity is within 40% for nine. For three shallow dopants it's about two to four times smaller than theirs, which we haven't explained."}, "results": {"r²SCAN": {"mean_conductivity_at_300_K_W_per_m_K": {"pure": 339, "1e17 per cm³": 338, "1e18 per cm³": 328, "1e19 per cm³": 269, "1e20 per cm³": 139, "1e21 per cm³": 44.5}, "defects_per_cm3_that_lower_it_by": {"a tenth": 3.6e+18, "half": 6e+19}, "with_1e20_defects_per_cm3": {"fall_at_300_K_percent": 59, "added_thermal_resistivity_at_300_K_m_K_per_kW": 4.2, "conductivity_at_300_K_with_part_of_the_scattering_W_per_m_K": {"the change of mass alone": 237, "the change of the bonds alone": 168}, "other_conductivities_W_per_m_K": {"across c, at 300 K": {"pure": 347, "with_defects": 136}, "along c, at 300 K": {"pure": 324, "with_defects": 146}, "at 200 K": {"pure": 724, "with_defects": 191}, "at 400 K": {"pure": 219, "with_defects": 111}, "at 600 K": {"pure": 129, "with_defects": 79.4}, "with boundaries that limit free paths to 20 nm, at 300 K": {"pure": 36.8, "with_defects": 29.4}, "with boundaries that limit free paths to 100 nm, at 300 K": {"pure": 103, "with_defects": 60.2}, "with boundaries that limit free paths to 1000 nm, at 300 K": {"pure": 227, "with_defects": 94.1}}, "below_which_half_of_the_heat_is_carried_by_relaxation_times_at_300_K": {"frequency_THz": {"pure": 5.4}, "free_path_nm": {"pure": 280}}, "mean_scattering_rates_of_phonons_at_300_K_per_ns": {"2 THz": {"by_their_mass_alone": 0.11, "in_the_pure_crystal": 3.2}, "3 THz": {"by_their_mass_alone": 0.63, "in_the_pure_crystal": 7.0}, "6 THz": {"by_their_mass_alone": 35, "in_the_pure_crystal": 32}, "8 THz": {"by_their_mass_alone": 49}, "12 THz": {"by_their_mass_alone": 37, "in_the_pure_crystal": 150}}}, "lowest_resonance": {"frequency_THz": 4.6}, "the_guest's_neighbours": [{"to": "1 N", "distance_Å": 1.95, "stretching_constant_eV_per_Å2": 10.2}, {"to": "2 N", "distance_Å": 1.96, "stretching_constant_eV_per_Å2": 8.0}, {"to": "1 N", "distance_Å": 1.98, "stretching_constant_eV_per_Å2": 8.5}], "Al's_neighbours_in_the_pure_crystal": [{"to": "3 N", "distance_Å": 1.89, "stretching_constant_eV_per_Å2": 9.0}, {"to": "1 N", "distance_Å": 1.9, "stretching_constant_eV_per_Å2": 8.2}], "principal_stiffnesses_against_moving_that_atom_alone_eV_per_Å2": {"Cr": [17.1, 17.8, 22.1], "Al in the pure crystal": [20.8, 23.0, 23.0]}}, "HSE06": {"mean_conductivity_at_300_K_W_per_m_K": {"pure": 334, "1e17 per cm³": 333, "1e18 per cm³": 323, "1e19 per cm³": 263, "1e20 per cm³": 136, "1e21 per cm³": 43.0}, "defects_per_cm3_that_lower_it_by": {"a tenth": 3.5e+18, "half": 5.8e+19}, "with_1e20_defects_per_cm3": {"fall_at_300_K_percent": 59, "added_thermal_resistivity_at_300_K_m_K_per_kW": 4.4, "conductivity_at_300_K_with_part_of_the_scattering_W_per_m_K": {"the change of mass alone": 234, "the change of the bonds alone": 164}, "other_conductivities_W_per_m_K": {"across c, at 300 K": {"pure": 342, "with_defects": 132}, "along c, at 300 K": {"pure": 320, "with_defects": 145}, "at 200 K": {"pure": 712, "with_defects": 185}, "at 400 K": {"pure": 216, "with_defects": 108}, "at 600 K": {"pure": 127, "with_defects": 77.9}, "with boundaries that limit free paths to 20 nm, at 300 K": {"pure": 36.8, "with_defects": 29.4}, "with boundaries that limit free paths to 100 nm, at 300 K": {"pure": 102, "with_defects": 60.0}, "with boundaries that limit free paths to 1000 nm, at 300 K": {"pure": 224, "with_defects": 92.7}}, "below_which_half_of_the_heat_is_carried_by_relaxation_times_at_300_K": {"frequency_THz": {"pure": 5.3}, "free_path_nm": {"pure": 280}}, "mean_scattering_rates_of_phonons_at_300_K_per_ns": {"2 THz": {"by_their_mass_alone": 0.11, "in_the_pure_crystal": 3.3}, "3 THz": {"by_their_mass_alone": 0.65, "in_the_pure_crystal": 7.1}, "4 THz": {"by_their_mass_alone": 2.7, "in_the_pure_crystal": 14}, "6 THz": {"by_their_mass_alone": 37, "in_the_pure_crystal": 32}, "8 THz": {"by_their_mass_alone": 47}, "12 THz": {"by_their_mass_alone": 37, "in_the_pure_crystal": 150}}}, "lowest_resonance": {"frequency_THz": 4.5}, "the_guest's_neighbours": [{"to": "2 N", "distance_Å": 1.95, "stretching_constant_eV_per_Å2": 9.3}, {"to": "1 N", "stretching_constant_eV_per_Å2": 8.7}, {"to": "1 N"}], "Al's_neighbours_in_the_pure_crystal": [{"to": "3 N", "distance_Å": 1.89, "stretching_constant_eV_per_Å2": 8.8}, {"to": "1 N", "distance_Å": 1.9, "stretching_constant_eV_per_Å2": 7.9}], "principal_stiffnesses_against_moving_that_atom_alone_eV_per_Å2": {"Cr": [17.0, 18.0, 22.3], "Al in the pure crystal": [20.6, 22.8, 22.8]}}, "PBEsol": {"mean_conductivity_at_300_K_W_per_m_K": {"pure": 308, "1e17 per cm³": 307, "1e18 per cm³": 295, "1e19 per cm³": 235, "1e20 per cm³": 116, "1e21 per cm³": 34.7}, "defects_per_cm3_that_lower_it_by": {"a tenth": 2.9e+18, "half": 4.9e+19}, "with_1e20_defects_per_cm3": {"fall_at_300_K_percent": 62, "added_thermal_resistivity_at_300_K_m_K_per_kW": 5.4, "conductivity_at_300_K_with_part_of_the_scattering_W_per_m_K": {"the change of mass alone": 217, "the change of the bonds alone": 137}, "other_conductivities_W_per_m_K": {"across c, at 300 K": {"pure": 314, "with_defects": 111}, "along c, at 300 K": {"pure": 297, "with_defects": 126}, "at 200 K": {"pure": 644, "with_defects": 151}, "at 400 K": {"pure": 201, "with_defects": 94.2}, "at 600 K": {"pure": 118, "with_defects": 68.8}, "with boundaries that limit free paths to 20 nm, at 300 K": {"pure": 35.5, "with_defects": 28.2}, "with boundaries that limit free paths to 100 nm, at 300 K": {"pure": 97.6, "with_defects": 56.2}, "with boundaries that limit free paths to 1000 nm, at 300 K": {"pure": 211, "with_defects": 83.5}}, "below_which_half_of_the_heat_is_carried_by_relaxation_times_at_300_K": {"frequency_THz": {"pure": 5.2}, "free_path_nm": {"pure": 260}}, "mean_scattering_rates_of_phonons_at_300_K_per_ns": {"2 THz": {"by_their_mass_alone": 0.13, "in_the_pure_crystal": 3.7}, "3 THz": {"by_their_mass_alone": 0.77, "in_the_pure_crystal": 7.8}, "4 THz": {"by_their_mass_alone": 3.3, "in_the_pure_crystal": 15}, "6 THz": {"by_their_mass_alone": 48}, "8 THz": {"by_their_mass_alone": 42, "in_the_pure_crystal": 70}, "12 THz": {"by_their_mass_alone": 33, "in_the_pure_crystal": 180}}}, "lowest_resonance": {"frequency_THz": 3.8}, "the_guest's_neighbours": [{"to": "3 N", "distance_Å": 1.94}, {"to": "1 N", "distance_Å": 1.95}], "Al's_neighbours_in_the_pure_crystal": [{"to": "3 N", "distance_Å": 1.89, "stretching_constant_eV_per_Å2": 8.8}, {"to": "1 N", "distance_Å": 1.9, "stretching_constant_eV_per_Å2": 7.9}], "principal_stiffnesses_against_moving_that_atom_alone_eV_per_Å2": {"Cr": [15.0, 15.9, 19.9], "Al in the pure crystal": [19.6, 21.8, 21.8]}}}, "structure": {"host": {"cell_in_Å": {"r²SCAN": {"a": 3.105, "c": 4.976}, "HSE06": {"a": 3.104, "c": 4.975}, "PBEsol": {"a": 3.113, "c": 4.982}}, "sites_in_r²SCAN": [["Al", "2b", 0.3333, 0.6667, 0.0017], ["N", "2b", 0.3333, 0.6667, 0.3833]], "starting_structure": "a measured one from the Crystallography Open Database"}, "the_guest's_place_in_r²SCAN_as_fractions_of_the_cell": [0.344, 0.672, 0.987], "nearby_atoms_in_r²SCAN_in_Å_from_the_guest_with_x_along_a_and_y_in_the_plane_of_a_and_b": [["Cr", 0.0, 0.0, 0.0], ["N", -1.63, -0.94, -0.53], ["N", 1.61, -0.99, -0.53], ["N", -0.05, 1.89, -0.53], ["N", -0.02, -0.01, 1.98], ["N", -0.02, -0.01, -2.96], ["Al", 1.55, -0.93, -2.42], ["Al", -0.03, 1.81, -2.42], ["Al", -1.59, -0.92, -2.43], ["Al", 3.1, -0.03, 0.08], ["Al", 1.53, 2.7, 0.08], ["Al", 1.53, -0.92, 2.55], ["Al", -0.03, 1.79, 2.55], ["Al", -1.57, -0.91, 2.55], ["Al", -1.6, 2.7, 0.08], ["Al", 1.54, -2.74, 0.08], ["Al", -3.13, -0.01, 0.08], ["Al", -1.57, -2.72, 0.08]]}, "notes": {"on all the methods": ["These values are for this defect alone, spread at random, with no clusters or precipitates. The higher concentrations may be far more than the crystal can dissolve.", "Scattering by the defect's spin, or by its hopping between equivalent distortions, is left out.", "Spin–orbit coupling is left out.", "In r²SCAN, the added resistivity at 1e20 per cm³ changes by 1.8% without the finest mesh of wavevectors, by relaxation times, and by 1.7% if the second neighbours' own force constants come from the strain alone.", "In the small supercell, one k-point leaves a force of up to 0.26 eV/Å in r²SCAN on the structure that was relaxed with several. So the defect feels its periodic images strongly there, and the other methods' differences from r²SCAN are less sure.", "The pure crystal's own force constants and scattering rates were calculated once beforehand, in 203 core-hours, which the runs below leave out."], "on HSE06": ["Force constants that should be equal differ from their mean by up to 1.36 eV/Å², or 6.2% of a host atom's stiffness, so they are rough."], "on PBEsol": ["Force constants that should be equal differ from their mean by up to 0.87 eV/Å², or 4.2% of a host atom's stiffness, so they are rough.", "Its highest filled level lies only 0.26 eV below the lowest empty one of that spin. The force constants are sensitive to that gap, and phonons may also scatter by exciting the electrons, which is left out.", "Left free, it lost some of the symmetry of r²SCAN's structure in the small supercell, but gained only 1 meV by that. The single k-point lacks that symmetry too and is the likely cause, so it was relaxed again with the symmetry held, and that is the structure used."]}, "run_times": ["r²SCAN relaxation in VASP, 4 runs (72 to 192 atoms): 848 to 6,834 s each on 32 vCPUs (AMD EPYC, Intel Xeon).", "r²SCAN relaxation in VASP (72 atoms): 746 s on 16 vCPUs (AMD EPYC).", "r²SCAN force constants in VASP, 5 runs (72 atoms): 2,273 to 11,705 s each on 16 vCPUs (AMD EPYC, Intel Xeon).", "the change in the force constants, and the supercell's stability, 7 runs: 1 to 2 s each on 4 vCPUs (AMD EPYC, Intel Xeon).", "r²SCAN force constants in VASP, 4 runs (192 atoms): 8,966 to 14,621 s each on 32 vCPUs (AMD EPYC, Intel Xeon).", "the T-matrix, and the Boltzmann equation in phono3py, 3 runs: 186 to 311 s each on 16 vCPUs (AMD EPYC, Intel Xeon).", "the scattering's phase shifts, for any resonances, 3 runs: 56 to 83 s each on 16 vCPUs (AMD EPYC, Intel Xeon).", "HSE06 relaxation in VASP, 3 runs (72 atoms): 3,126 to 4,044 s each on 16 vCPUs (AMD EPYC, Intel Xeon).", "HSE06 single point, with the orbitals' phases, in VASP (72 atoms): 2,488 s on 16 vCPUs (Intel Xeon).", "HSE06 force constants in VASP, 3 runs (72 atoms): 11,015 to 18,028 s each on 16 vCPUs (AMD EPYC, Intel Xeon).", "PBEsol relaxation in VASP, 2 runs (72 atoms): 139 to 479 s each on 16 vCPUs (Intel Xeon).", "PBEsol force constants in VASP, 2 runs (72 atoms): 319 to 866 s each on 16 vCPUs (Intel Xeon)."]}